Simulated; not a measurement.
{"formula": "Mg4W2O9", "space_group": "C2/c", "property": "phonon spectrum", "method": {"name": "harmonic phonons by finite displacements in r²SCAN+U", "program": "The DFT code for the forces and phonopy 4.13 for the interpolation, with our own scripts for the force constants and sums", "known_error": "In our tests of r²SCAN on magnetic insulators, mostly with a U, the highest optical frequency at Γ, without any longitudinal shift, was typically 1% from the measured one and at worst 35% (17 crystals), and the entropy, which lacks the spins' part, up to 22% too low (4)."}, "notes": ["The force constants are from frozen waves at 6 distinct wavevectors, on a superlattice that is at least 10 Å across.", "The LO–TO splitting is from Born charges and ε∞ found by perturbation theory with PBEsol+U, on the crystal as relaxed in PBEsol+U, with a U of 6.2 eV on W, so the longitudinal modes and the highest frequency are less sure than the rest.", "The optical frequencies at Γ are without the shift of the longitudinal modes.", "The sums over the modes are given whether or not the crystal survives to each temperature, and leave out anharmonicity, thermal expansion and the spins' part.", "An instability between the calculated wavevectors could be missed, as could a weak one to a uniform strain.", "The Debye temperature is that of a Debye spectrum with the same mean frequency, and can lie far from the usual one, which rests on the sound waves.", "The dispersion's lines are in the reciprocal axes of the conventional cell, and run from Γ up to the wave that doubles the primitive cell. A point with * is interpolated, which is least sure for the lowest branches, and can make a real mode imaginary. At ζ = 0 the longitudinal modes have their shift for that direction.", "Wavevectors q are in the reciprocal axes of the conventional cell.", "The values leave out spin–orbit coupling.", "The remaining notes are on the crystal's structure and ground state.", "The gap in r²SCAN+U may be too narrow, but a U on Mo or W can also open a gap in a crystal that is really a metal.", "The magnetic orders were compared without spin–orbit coupling, which is strong on W, and can change which is lowest.", "r²SCAN+U can choose the wrong magnetic order, or give one to a crystal that really has none.", "A U can give moments to a compound with one d electron that really has none, as it does the metal SrVO₃, and VO₂, whose ions really pair."], "caution": "The crystal's structure or ground state is in some doubt; see the notes after the results.", "values": {"has_imaginary_modes": false, "highest_frequency_cm-1": 854, "optical_frequencies_at_gamma_cm-1": [72, 76, 80, 87, 105, 119, 138, 181, 187, 191, 200, 201, 205, 209, 210, 222, 228, 242, 244, 264, 266, 270, 282, 293, 299, 300, 300, 304, 305, 312, 314, 315, 317, 320, 326, 329, 334, 335, 338, 342, 353, 360, 364, 365, 370, 372, 376, 382, 383, 383, 386, 390, 405, 407, 418, 429, 435, 440, 443, 450, 464, 474, 479, 482, 504, 510, 515, 566, 568, 578, 581, 589, 591, 600, 613, 614, 644, 645, 648, 653, 672, 685, 686, 774, 814, 830, 832], "highest_longitudinal_frequency_at_gamma_cm-1": 851, "frequencies_at_zone_boundary_cm-1": {"q = (0, 0, 1/2)": [38, 38, 41, 41, 72, 72, 104, 104, 120, 120, 188, 188, 196, 196, 199, 199, 210, 210, 232, 232, 238, 238, 266, 266, 284, 284, 296, 296, 304, 304, 306, 306, 313, 313, 319, 319, 326, 326, 331, 331, 342, 342, 354, 354, 363, 363, 371, 371, 377, 377, 381, 381, 383, 383, 410, 410, 413, 413, 432, 432, 444, 444, 468, 468, 481, 481, 507, 507, 514, 514, 567, 567, 580, 580, 593, 593, 613, 613, 644, 644, 646, 646, 677, 677, 686, 686, 813, 813, 831, 831], "q = (1, 0, 0)": [88, 97, 102, 105, 107, 111, 116, 124, 134, 135, 138, 156, 188, 194, 209, 214, 217, 225, 226, 228, 242, 244, 247, 251, 260, 267, 274, 281, 283, 285, 294, 295, 299, 304, 304, 306, 321, 322, 328, 330, 334, 342, 346, 351, 354, 367, 374, 376, 376, 378, 389, 392, 398, 409, 409, 412, 419, 421, 434, 435, 441, 442, 465, 476, 482, 484, 498, 501, 524, 533, 565, 566, 566, 573, 576, 577, 579, 589, 624, 626, 680, 690, 690, 724, 724, 728, 774, 801, 805, 818], "q = (1, 0, 1/2)": [92, 92, 104, 104, 109, 109, 119, 119, 133, 133, 150, 150, 190, 190, 213, 213, 221, 221, 228, 228, 242, 242, 248, 248, 265, 265, 273, 273, 292, 292, 296, 296, 299, 299, 304, 304, 315, 315, 330, 330, 339, 339, 350, 350, 362, 362, 372, 372, 377, 377, 392, 392, 401, 401, 413, 413, 426, 426, 429, 429, 441, 441, 470, 470, 483, 483, 499, 499, 528, 528, 566, 566, 572, 572, 574, 574, 585, 585, 625, 625, 682, 682, 708, 708, 727, 727, 786, 786, 814, 814], "q = (1/2, 1/2, 1/2)": [93, 97, 98, 103, 109, 109, 126, 131, 140, 141, 166, 185, 188, 190, 194, 196, 217, 220, 226, 230, 242, 243, 244, 250, 261, 266, 270, 275, 281, 287, 289, 289, 293, 306, 314, 315, 321, 325, 328, 332, 336, 342, 345, 352, 365, 366, 372, 372, 378, 382, 384, 390, 392, 405, 409, 415, 417, 428, 433, 439, 442, 443, 452, 456, 462, 470, 507, 509, 518, 525, 548, 554, 571, 573, 581, 584, 592, 593, 619, 629, 658, 676, 683, 697, 733, 742, 801, 804, 843, 844], "q = (1/2, 1/2, 0)": [94, 95, 100, 102, 110, 110, 123, 135, 136, 146, 162, 183, 188, 190, 197, 206, 212, 218, 222, 238, 239, 242, 243, 248, 263, 265, 272, 273, 277, 286, 290, 292, 301, 307, 310, 314, 320, 325, 325, 335, 336, 346, 346, 353, 361, 365, 365, 376, 376, 381, 384, 395, 398, 404, 407, 410, 423, 428, 430, 436, 445, 446, 453, 454, 460, 470, 506, 510, 516, 526, 550, 552, 569, 574, 579, 586, 592, 594, 614, 634, 656, 675, 683, 704, 720, 752, 788, 825, 828, 850]}, "dispersion_cm-1": {"(ζ, 0, 0)": {"ζ = 0": [0, 0, 0, 72, 76, 80, 87, 105, 119, 138, 181, 187, 191, 201, 205, 207, 209, 210, 222, 228, 242, 244, 264, 266, 270, 283, 293, 300, 300, 301, 304, 305, 314, 315, 317, 320, 326, 328, 334, 335, 337, 342, 352, 353, 360, 364, 365, 370, 372, 376, 382, 383, 383, 390, 394, 405, 415, 418, 429, 435, 440, 443, 461, 464, 474, 479, 482, 504, 515, 561, 566, 568, 581, 587, 591, 592, 613, 614, 644, 645, 648, 653, 672, 685, 686, 737, 774, 814, 830, 832], "ζ = 1/2*": [49, 69, 88, 95, 98, 106, 111, 112, 129, 133, 161, 170, 189, 190, 202, 207, 222, 226, 228, 232, 237, 239, 258, 260, 268, 274, 279, 280, 281, 289, 297, 303, 305, 309, 309, 315, 316, 324, 335, 337, 344, 346, 353, 354, 359, 362, 363, 365, 376, 376, 384, 390, 392, 396, 407, 407, 427, 428, 430, 432, 446, 450, 459, 460, 471, 472, 490, 492, 546, 554, 562, 563, 573, 577, 578, 583, 596, 599, 618, 630, 675, 676, 685, 703, 715, 736, 774, 805, 818, 826], "ζ = 1": [88, 97, 102, 105, 107, 111, 116, 124, 134, 135, 138, 156, 188, 194, 209, 214, 217, 225, 226, 228, 242, 244, 247, 251, 260, 267, 274, 281, 283, 285, 294, 295, 299, 304, 304, 306, 321, 322, 328, 330, 334, 342, 346, 351, 354, 367, 374, 376, 376, 378, 389, 392, 398, 409, 409, 412, 419, 421, 434, 435, 441, 442, 465, 476, 482, 484, 498, 501, 524, 533, 565, 566, 566, 573, 576, 577, 579, 589, 624, 626, 680, 690, 690, 724, 724, 728, 774, 801, 805, 818]}, "(0, ζ, 0)": {"ζ = 0": [0, 0, 0, 72, 76, 80, 87, 105, 119, 138, 181, 187, 191, 200, 201, 205, 209, 210, 222, 228, 242, 244, 264, 266, 270, 282, 293, 299, 300, 300, 304, 312, 314, 314, 317, 320, 326, 327, 329, 335, 335, 338, 342, 353, 360, 364, 365, 370, 372, 376, 383, 383, 386, 390, 398, 407, 415, 418, 429, 435, 443, 450, 456, 464, 474, 482, 504, 510, 515, 542, 567, 568, 578, 581, 589, 591, 600, 614, 617, 644, 645, 648, 672, 685, 686, 762, 774, 830, 832, 851], "ζ = 1/2*": [81, 92, 102, 108, 115, 117, 118, 122, 133, 140, 169, 184, 189, 195, 197, 198, 204, 216, 224, 231, 239, 243, 250, 250, 255, 263, 277, 280, 283, 284, 291, 294, 296, 306, 311, 314, 320, 330, 330, 335, 342, 342, 346, 357, 358, 363, 366, 374, 375, 379, 384, 388, 396, 402, 404, 419, 419, 430, 431, 439, 445, 447, 457, 459, 465, 467, 509, 522, 523, 525, 531, 546, 563, 578, 582, 583, 591, 593, 608, 624, 667, 670, 689, 702, 725, 751, 788, 824, 828, 851], "ζ = 1": [88, 97, 102, 105, 107, 111, 116, 124, 134, 135, 138, 156, 188, 194, 209, 214, 217, 225, 226, 228, 242, 244, 247, 251, 260, 267, 274, 281, 283, 285, 294, 295, 299, 304, 304, 306, 321, 322, 328, 330, 334, 342, 346, 351, 354, 367, 374, 376, 376, 378, 389, 392, 398, 409, 409, 412, 419, 421, 434, 435, 441, 442, 465, 476, 482, 484, 498, 501, 524, 533, 565, 566, 566, 573, 576, 577, 579, 589, 624, 626, 680, 690, 690, 724, 724, 728, 774, 801, 805, 818]}, "(0, 0, ζ)": {"ζ = 0": [0, 0, 0, 73, 76, 80, 87, 105, 119, 138, 181, 187, 191, 201, 201, 205, 209, 210, 222, 228, 242, 244, 264, 266, 270, 293, 299, 300, 300, 304, 305, 312, 314, 315, 317, 320, 322, 326, 331, 334, 337, 342, 353, 360, 364, 365, 366, 370, 372, 376, 382, 383, 383, 390, 405, 406, 413, 418, 429, 435, 440, 449, 464, 474, 479, 482, 504, 508, 513, 515, 566, 568, 579, 581, 591, 595, 613, 614, 639, 644, 645, 653, 672, 680, 685, 686, 810, 814, 830, 832], "ζ = 1/4*": [20, 20, 38, 58, 60, 92, 96, 102, 114, 133, 184, 188, 192, 197, 201, 205, 205, 211, 226, 231, 240, 241, 266, 266, 274, 293, 294, 299, 301, 305, 305, 310, 313, 314, 316, 322, 323, 327, 332, 333, 339, 343, 352, 358, 364, 364, 367, 373, 373, 376, 381, 383, 383, 387, 406, 409, 412, 417, 430, 434, 441, 447, 465, 472, 480, 482, 505, 508, 513, 515, 567, 568, 579, 581, 592, 595, 613, 614, 641, 644, 645, 651, 673, 680, 685, 686, 811, 814, 830, 832], "ζ = 1/2": [38, 38, 41, 41, 72, 72, 104, 104, 120, 120, 188, 188, 196, 196, 199, 199, 210, 210, 232, 232, 238, 238, 266, 266, 284, 284, 296, 296, 304, 304, 306, 306, 313, 313, 319, 319, 326, 326, 331, 331, 342, 342, 354, 354, 363, 363, 371, 371, 377, 377, 381, 381, 383, 383, 410, 410, 413, 413, 432, 432, 444, 444, 468, 468, 481, 481, 507, 507, 514, 514, 567, 567, 580, 580, 593, 593, 613, 613, 644, 644, 646, 646, 677, 677, 686, 686, 813, 813, 831, 831]}}, "density_of_states": {"bin_width_cm-1": 50, "percent_of_modes": [0, 4, 7, 5, 9, 10, 12, 12, 9, 5, 4, 8, 3, 4, 3, 1, 3, 0]}, "mean_frequency_cm-1": 385, "mean_frequency_by_element_cm-1": {"Mg": 322, "W": 183, "O": 458}, "debye_temperature_of_the_mean_frequency_K": 739, "widest_gap_cm-1": 12, "branch_groups": [{"branches": 86, "range_cm-1": [0, 762], "kinetic_energy_percent": {"O": 58, "Mg": 28, "W": 14}}, {"branches": 4, "range_cm-1": [774, 854], "kinetic_energy_percent": {"O": 95}}], "zero_point_energy_meV_per_atom": 71.7, "vibrational_free_energy_meV_per_atom": {"50 K": 72, "100 K": 71, "200 K": 64, "298 K": 50, "600 K": -28, "1000 K": -185}, "vibrational_entropy_J_per_K_mol_atoms": {"50 K": 0.8, "100 K": 3.3, "200 K": 10.2, "298 K": 16.8, "600 K": 31.5, "1000 K": 43.6}, "isochoric_heat_capacity_J_per_K_mol_atoms": {"50 K": 1.8, "100 K": 6.2, "200 K": 14.2, "298 K": 18.5, "600 K": 22.9, "1000 K": 24.2}, "isochoric_specific_heat_at_298_K_J_per_g_K": 0.456, "mean_on_site_force_constant_N_per_m": {"Mg": 164, "W": 607, "O": 229}, "rms_displacement_along_one_axis_at_298_K_Å": {"Mg": 0.074, "W": 0.057, "O": 0.075}, "rms_displacement_along_one_axis_at_0_K_Å": {"Mg": 0.05, "W": 0.027, "O": 0.053}, "rms_displacement_by_axis_at_298_K_Å": {"Mg": {"a": 0.074, "b": 0.069, "c": 0.078}, "W": {"a": 0.055, "b": 0.059, "c": 0.057}, "O": {"a": 0.075, "b": 0.071, "c": 0.079}}}, "structure": {"cell": {"a": 8.996, "b": 5.123, "c": 13.932, "beta": 90.87}, "sites": [["Mg", "8f", 0.1694, 0.0043, 0.3109], ["Mg", "8f", 0.1724, 0.0027, 0.5177], ["W", "8f", 0.0031, 0.493, 0.6444], ["O", "4e", 0, 0.2174, 0.25], ["O", "8f", 0.0119, 0.1749, 0.9137], ["O", "8f", 0.1481, 0.3564, 0.751], ["O", "8f", 0.1549, 0.301, 0.4165], ["O", "8f", 0.1741, 0.3466, 0.0857]], "relaxed_in": "r²SCAN+U (U = 3 eV on W)", "starting_structure": "a calculated one from the Alexandria database"}, "ground_state": {"method": "r²SCAN+U", "program": "dft", "energy_above_hull_meV_per_atom": 64, "magnetic_order": "ferromagnetic", "kind_of_order_is_decided_in_this_method": false}, "notes_on_the_results": {"notes": ["The zone's boundary is listed only where a wave doubles the cell. The softest mode there has 62% of its kinetic energy on W, 23% on O and 15% on Mg.", "The forces are those of its calculated ferromagnetic order at 0 K.", "The remaining notes are on the crystal's structure and ground state.", "The lowest calculated mixture of competing phases rests on the fitted energy of W, with which that metal's compounds are usually off by 0.1 eV for each of its atoms, and seldom by over 0.3. Alloys and other metal-rich compounds of W are left out in r²SCAN+U, and one of them might lower the mixture.", "The magnetic order is undecided, since the lowest states are too close to rank with confidence.", "The gap depends on the order: in r²SCAN+U and on the same k-points, another state, with opposed spins and no net moment, has a gap that is 0.08 eV wider.", "A U works against bonds between atoms of Mo or W, and favours moments in their place. In this crystal, atoms of Mo or W have moments, and their polyhedra share edges or faces. Not all such neighbours really bond. But if these do, their moments, their couplings and the gap may be false, and a form with shorter bonds may be more stable. An oxide may also seem much more stable than it is: of 36 with such moments, the U lowered the energy above the hull in 28, and by over 100 meV per atom in 11."]}, "run_times": {"this_property": ["r²SCAN+U single point, 210 runs (spin-polarised): from 28 s (30 atoms, 72 k-points) to 3.0 min (60 atoms, 36 k-points) on 16 vCPUs, summing to 4.8 h.", "PBEsol+U single point, 2 runs (30 atoms, 30 k-points, spin-polarised): 16 to 21 s each on 4 vCPUs (Intel Xeon 6975P-C).", "PBEsol+U search for the lowest filling of the orbitals (30 atoms, 9 k-points, spin-polarised, light settings): 2.9 min on 4 vCPUs (Intel Xeon 6975P-C).", "PBEsol+U relaxation, 2 runs (30 atoms, spin-polarised): 55 s (120 k-points, 2 steps) and 2.2 min (30 k-points, 11 steps) on 4 vCPUs (Intel Xeon 6975P-C).", "PBEsol+U single point with band energies, 3 runs (30 atoms, 120 k-points, spin-polarised): from 81 s (bands at 79 k-points) to 2.2 min (bands at 30 k-points) on 4 vCPUs, summing to 5.0 min.", "PBEsol+U DFPT permittivity and Born charges with their ground state (30 atoms, 48 k-points, further k-points of its own for the field's response, spin-polarised): 8 s on one H100 GPU.", "phonopy, phonon spectrum and thermal properties from given force constants (30 atoms): 18 s on 4 vCPUs (AMD EPYC).", "phonopy, phonon density of states from given force constants (30 atoms): 8 s on 4 vCPUs (AMD EPYC).", "phonopy, phonon dispersion from given force constants (30 atoms): 2 s on 4 vCPUs (AMD EPYC).", "Together these used 78 vCPU-hours and 8 s of an H100."]}}